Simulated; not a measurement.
{"formula": "Ca2TeSe", "space_group": "P4/mmm", "property": "Bader charges", "method": {"name": "r²SCAN+rVV10, with Bader's analysis of the density", "program": "our DFT code", "known_error": "In our tests on over 100 crystals, our DFT code's and VASP's mean charges of an element differed by 0.01 e in the median, and by about 0.3 e at most, in perchlorates, where our DFT code's match a calculation with all the electrons."}, "notes": ["A Bader charge is not an oxidation state: in a salt it's usually smaller, and in an alloy it also counts how the atoms share the space.", "Our own script averages the atoms' charges, and gives any maximum of the density on a bond between two like atoms of a non-metal or metalloid to those atoms.", "The values leave out spin–orbit coupling.", "The remaining notes are on the crystal's structure and ground state.", "The gap in r²SCAN+rVV10 is typically 20 to 30% too narrow, by our tests.", "With spin–orbit coupling a gap in r²SCAN+rVV10 is usually too narrow, so it needn't be nearer the real one than the gap without."], "caution": "The crystal's structure or ground state is in some doubt; see the notes after the results.", "values": {"mean_charges_e": {"Ca": 1.49, "Te": -1.46, "Se": -1.52}, "mean_basin_volumes_Å3": {"Ca": 14.3, "Te": 46.0, "Se": 41.4}}, "structure": {"cell": {"a": 4.345, "c": 6.145}, "sites": [["Ca", "1a", 0, 0, 0], ["Ca", "1d", 0.5, 0.5, 0.5], ["Te", "1b", 0, 0, 0.5], ["Se", "1c", 0.5, 0.5, 0]], "relaxed_in": "r²SCAN+rVV10", "starting_structure": "a calculated one from the Alexandria database"}, "ground_state": {"method": "r²SCAN+rVV10", "program": "our DFT code", "energy_above_hull_meV_per_atom": 49, "magnetic_order": "none"}, "notes_on_the_results": {"notes": ["The remaining notes are on the crystal's structure and ground state.", "Another structure of this formula, one from Alexandria in space group R-3m, lies 28 meV per atom below the crystal."]}, "run_times": {"this_property": ["Our DFT code, r²SCAN+rVV10 single point with Bader charges (4 atoms, 360 k-points): 8 s on 4 vCPUs (AMD EPYC)."]}}